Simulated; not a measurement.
{"formula": "LaMgPdGe2", "space_group": "I-4m2", "property": "surface energy and work function", "of": {"face": "(0 0 1)", "termination": "half a plane of La, with Ge at 1.25 Å beneath it as cut"}, "method": {"name": "r²SCAN on a slab", "program": "dft", "known_error": "In our r²SCAN tests, work functions were 0.2 eV too low on average and up to 0.7 (37 faces of 16 crystals), and five elements' mean surface energies within 21% of measurement; compounds' are untested."}, "notes": ["The surface stress is rough: in our test on one face of a metal, it went from 0.8 to 1.9 N/m with the mesh and the thickness.", "The cut leaves half of one plane on each side, and a face that ends in a whole plane can have very different values.", "The cut breaks 22.0 La–Ge (3.26 Å), 11.0 La–Mg (3.51 Å), 11.0 La–Pd (3.51 Å) and 5.5 Ge–Ge (2.49 Å) bonds per nm², for the two new faces together.", "The slab is bare and stoichiometric. A learned potential (PET-OMat) chose its cut and starting positions, from which r²SCAN relaxed it. A reconstruction may have been missed, and no other thickness was tried."], "structure": {"cell": {"a": 4.265, "c": 11.148}, "sites": [["La", "2a", 0, 0, 0], ["Mg", "2c", 0, 0.5, 0.25], ["Pd", "2d", 0, 0.5, 0.75], ["Ge", "4e", 0, 0, 0.3882]], "relaxed_in": "r²SCAN", "starting_structure": "a calculated one from the Open Quantum Materials Database", "slab": {"atoms": 30, "thickness_A": 16.7, "surface_cell": {"a": 6.03, "b": 6.03, "gamma": 90.0}}}, "values": {"surface_energy_J_per_m2": 1.4, "work_function_eV": 2.58, "tensile_surface_stress_averaged_over_directions_N_per_m": 1.1, "outer_atoms_move_out_from_slab_middle_A": {"La": -0.36}}, "ground_state": {"method": "r²SCAN", "program": "dft", "energy_above_hull_meV_per_atom": 0, "magnetic_order": "none"}, "notes_on_the_results": {"notes": ["Another cut of this face gives 1.28 J/m², as the mean of its two sides.", "Another cut of this face gives 1.17 J/m², as the mean of its two sides."]}, "run_times": {"this_property": ["The learned potential PET-OMat, first guess at the structure, which DFT may not use (5 atoms): 8 s on 4 vCPUs (AMD EPYC).", "The learned potential PET-OMat, screening and relaxations of candidate slabs, 3 runs (at most 112 atoms): from 28 s (1 face) to 2.6 min (12 faces) on 16 vCPUs (AMD EPYC), summing to 3.9 min.", "r²SCAN relaxation in a fixed cell, 7 runs (cell with vacuum): from 41 s (15 atoms, 81 k-points, 5 steps) to 5.0 min (60 atoms, 25 k-points, 5 steps) on 16 vCPUs (Intel Xeon), summing to 17 min.", "r²SCAN single point, 10 runs: from 37 s (15 atoms, 169 k-points, cell with vacuum) to 8.8 min (60 atoms, 49 k-points, cell with vacuum) on 16 vCPUs (Intel Xeon), summing to 25 min.", "r²SCAN single point, 3 runs (5 atoms): from 1.7 min (2,028 k-points) to 2.8 min (2,184 k-points) on 4 vCPUs (Intel Xeon), summing to 6.7 min.", "Together these used 13 vCPU-hours.", "These runs were for 7 cuts of its faces together."]}}